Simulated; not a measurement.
{"formula": "Cu2HgGeS4", "space_group": "I-42m", "property": "point defect", "of": {"defect": "N on S's site"}, "method": {"name": "r²SCAN supercell at one k-point, searched from several starting structures in PBEsol, corrected for its size, and set against HSE06's band edges", "program": "VASP 6.6.1, with our DFT code for the band edges and the permittivity, and pydefect 0.10.1 for the correction", "known_error": "Twenty-four acceptors' levels were 0.26 eV from measured ones on average, and mostly too deep; formation energies were 0.5 eV off for Schottky and Frenkel pairs, nearly all in halides, and a like calculation of neutral oxygen vacancies was 0.8 eV off."}, "notes": ["N₂ is taken as no richer than at 1000 K and 1 bar, and all else is at 0 K.", "The remaining notes are on the crystal's structure and ground state.", "The ground state's two gaps alone don't show whether spin–orbit coupling has inverted the bands.", "r²SCAN puts Cu's and Ag's filled d levels too high, so such a compound's gap is typically 0.6 to 1.1 eV too narrow, and can close."], "caution": "Some of these results are doubtful; see the notes after them.", "structure": {"cell": {"a": 5.507, "c": 10.492}, "sites": [["Cu", "4d", 0, 0.5, 0.25], ["Hg", "2a", 0, 0, 0], ["Ge", "2b", 0, 0, 0.5], ["S", "8i", 0.2251, 0.2251, 0.365]], "relaxed_in": "r²SCAN", "starting_structure": "a measured one from the Crystallography Open Database"}, "values": {"host_band_gap_eV": 1.08, "stable_charges": [0, -1], "transition_levels": [{"charges": "0/-1", "above_valence_band_eV": 0.06, "below_conduction_band_eV": 1.02, "kind": "probably a shallow acceptor"}], "formation_energy_with_fermi_level_at_valence_band_top_eV": {"0": 3.38, "-1": 3.44}, "formation_energy_with_fermi_level_in_mid_gap_eV": 2.9, "growth_for_these_energies": {"favours_the_defect": "most", "chemical_potentials_from_elements_at_0_K_eV": {"N": -1.03, "S": -0.49}, "in_equilibrium_with": ["elemental Hg", "N₂ gas at 1000 K and 1 bar", "solid GeS₂ from the Materials Project", "solid Cu₅Ge₂S₇ (structure by analogy)"]}, "unpaired_electrons": {"0": 1, "-1": 0}}, "ground_state": {"method": "r²SCAN", "program": "our DFT code", "energy_above_hull_meV_per_atom": 0, "magnetic_order": "none"}, "notes_on_the_results": {"notes": ["Charges from +1 to −1 were calculated, in a supercell of 48 atoms whose images lie 10.2 Å apart. There, at one mean-value k-point, away from Γ, VASP relaxed six defect structures with PBEsol, and then, with r²SCAN, the best at each charge that the defect held. A relaxation stops, often at its first step in the second functional, once it is predicted to gain under 4 meV more in the first or 8 meV in the second, and that gain is counted. One that runs out of steps may have up to 50 meV left. The size correction (after Kumagai and Oba) uses a static permittivity of 12.3 to 15.0 by axis, from our DFT code's perturbation theory with r²SCAN. That functional gives this crystal a direct gap of only 0.31 eV, so the permittivity is a rough one, from a coarse k-mesh that avoids the points of high symmetry.", "Aligned by the mean electrostatic potential, HSE06's valence-band top lies 0.62 eV below r²SCAN's, and its conduction-band bottom 0.14 eV above r²SCAN's, whose gap is 0.33 eV with the supercell's settings. These values leave out spin–orbit coupling, which narrows the ground state's gap by 0.03 eV. Unless it is said below, a deep level stays put while those edges move, so its depth changes by that edge's shift.", "At a charge of 0 the hole has a wide orbital made of the band's own states, so that hole's energy is counted from the valence-band top, and moves with it from r²SCAN to HSE06.", "At a charge of −1, it has 1 Ge at 1.84 Å, 2 Cu at 1.98 Å and 1 Hg at 2.22 Å, where S had 1 Ge at 2.25 Å, 2 Cu at 2.30 Å and 1 Hg at 2.57 Å. At a charge of 0, with one unpaired electron and 34% of the atoms' spin on two Cu and one N, it has 1 Ge at 1.84 Å, 2 Cu at 1.97 Å and 1 Hg at 2.23 Å, where S had 1 Ge at 2.25 Å, 2 Cu at 2.30 Å and 1 Hg at 2.57 Å.", "The level (0/−1) is probably shallow, since nearly all of its depth is the correction for the cell's size. Only the nearest neighbours are listed, so longer bonds may be left out."]}, "run_times": {"this_property": ["Our DFT code, HSE06 single point with band energies (8 atoms, 5×5×5 k-mesh, bands at 2 k-points): 45 s on 16 vCPUs (AMD EPYC).", "Our DFT code, r²SCAN single point with band energies (8 atoms, 147 k-points, bands at 4 k-points): 6 s on 4 vCPUs (AMD EPYC).", "Our DFT code, r²SCAN DFPT permittivity and Born charges with their ground state (8 atoms, 75 k-points): 5.3 min on 4 vCPUs (AMD EPYC).", "Our DFT code, r²SCAN DFPT Γ-point phonons with their ground state (8 atoms, 75 k-points): 6.4 min on 16 vCPUs (AMD EPYC).", "pydefect, finite-size charge corrections, 5 runs: 2 to 3 s each on 4 vCPUs (Intel Xeon), summing to 12 s.", "Its runs, timed or not, include those on the perfect crystal, and any on an element, but not those behind its hull of competing phases."]}}